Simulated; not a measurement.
{"formula": "ZnGa2TeSe3", "space_group": "P1", "property": "large polarons", "method": {"name": "r²SCAN+rVV10, by Fröhlich's model and Feynman's solution of it, from the band masses, the Born charges and the vibrations at Γ, with the response to a field in r²SCAN", "program": "dft", "known_error": "In our tests on six simple semiconductors and halides, the electrons' coupling lay within 20% of the value that follows from measurements in five (listed by Devreese, arXiv:cond-mat/0004497) and was half of it in CuCl (whose measured phonon we took from memory), and holes, edges of d or f bands and compounds of Pb, Bi or Po weren't tested."}, "notes": ["Spin–orbit coupling is left out. Where an edge is made of the levels of Te or Se, other than s levels, it can change that carrier's mass severalfold, and the other values change with the mass.", "Masses are in electron masses, at the polar phonons' energy from each band edge, and α is the Fröhlich coupling. The model leaves out short-range forces, which can trap a carrier whatever its α.", "Here k is in the reciprocal vectors of the cell that is given.", "The remaining notes are on the crystal's structure and ground state.", "The gap in r²SCAN+rVV10 is typically 20 to 30% too narrow, by our tests.", "With spin–orbit coupling a gap in r²SCAN+rVV10 is usually too narrow, so it needn't be nearer the real one than the gap without."], "values": {"electron_frohlich_coupling": 0.345, "electron_polaron_binding_meV": 9.8, "electron_polaron_mass_m_e": 0.18, "hole_frohlich_coupling": 0.645, "hole_polaron_binding_meV": 18, "hole_polaron_mass_m_e": 0.46, "mean_longitudinal_polar_phonon_meV": 28}, "structure": {"cell": {"a": 5.637, "b": 5.667, "c": 6.764, "alpha": 113.46, "beta": 113.7, "gamma": 91.03}, "sites": [["Zn", "1a", 0, 0, 0], ["Ga", "1a", 0.5183, 0.486, 0.0026], ["Ga", "1a", 0.7764, 0.2599, 0.5149], ["Te", "1a", 0.3804, 0.8599, 0.284], ["Se", "1a", 0.1441, 0.1124, 0.7433], ["Se", "1a", 0.6214, 0.6186, 0.7418], ["Se", "1a", 0.9036, 0.3896, 0.2647]], "relaxed_in": "r²SCAN+rVV10", "starting_structure": "a calculated one from the Open Quantum Materials Database"}, "ground_state": {"method": "r²SCAN+rVV10", "program": "dft", "energy_above_hull_meV_per_atom": 13, "magnetic_order": "none"}, "notes_on_the_results": {"notes": ["ε∞ is 7.42 and ε₀ is 10.4, and 1/ε∞ − 1/ε₀, as a mean over directions, is 0.0382. The longitudinal polar modes that screen most lie between 17 and 33 meV.", "Electrons, at Γ: the conductivity mass is 0.17, and α uses ⟨√m⟩² = 0.16. Summed over the polar modes, α is 0.35, and with a mean phonon of 28 meV the length √(ħ/2mω) is 28.6 Å. The polaron is bound by 9.8 meV, and its mass is 0.18. Another valley at the zone-boundary point k = (0.5, 0.5, −0.5), 0.08 eV further from the gap, is left out.", "Holes, at Γ: the conductivity mass is 0.38, and α uses ⟨√m⟩² = 0.56. Summed over the polar modes, α is 0.64, and with a mean phonon of 28 meV the length √(ħ/2mω) is 15.6 Å. The polaron is bound by 18.2 meV, and its mass is 0.46. With the band's anisotropy, the coupling adds to the polaron's mass, to first order, as α = 1.02 would in a round band. By direction and band, the masses run from about 0.11 to 3.2 or more, so one mass stands for them only roughly.", "Each band within 0.12 eV of an edge is calculated out to 0.4 Å⁻¹ from it, and interpolated smoothly between the calculated directions. The conductivity mass is from the carriers' mean squared speed in those bands, by Boltzmann's weights. Their kT is set to two fifths of the phonons' energy, so that a parabolic band's current would be carried at that energy.", "For the coupling and the range of masses, a band is taken as a parabola in each direction, which understates α and the polaron's mass where it flattens further out. Where it doesn't reach the phonons' energy, the parabola is fitted where it comes nearest to that, and is rough. In the coupling, a split-off band counts by its Boltzmann factor at 300 K, or is left out if it's over 0.04 eV away and flat in some direction. A polaron's mass is the conductivity mass times the factor that Feynman's whole solution gives for the ellipsoid that best fits its band."]}, "run_times": {"this_property": ["r²SCAN+rVV10 finite-difference Γ-point phonons with their ground state (7 atoms, 100 k-points): 4.4 min on 16 vCPUs (AMD EPYC).", "r²SCAN DFPT permittivity and Born charges with their ground state (7 atoms, 100 k-points, 294-point k-mesh for the density and further k-points of its own for the field's response): 98 s on 16 vCPUs (AMD EPYC).", "r²SCAN+rVV10 single point with band energies (7 atoms, 4×4×4 k-mesh, bands at 189 k-points): 6 s on 16 vCPUs (AMD EPYC).", "r²SCAN+rVV10 single point with band energies, 3 runs (7 atoms, 4×4×4 k-mesh, bands at 22 k-points): 17 to 33 s each on 4 vCPUs (Intel Xeon), summing to 72 s.", "r²SCAN+rVV10 single point with band energies (7 atoms, 4×4×4 k-mesh, bands at 190 k-points): 71 s on 4 vCPUs (Intel Xeon).", "Together these used 1.8 vCPU-hours."]}}